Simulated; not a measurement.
{"formula": "Y2Sb", "space_group": "I4/mmm", "property": "magnetic moments under pressure", "method": {"name": "r²SCAN+rVV10, from cells of slightly less and more volume with the shape and atoms relaxed, at 0 K", "program": "dft", "known_error": "In our tests of r²SCAN on three strongly magnetic metals, the net moment's fall with pressure was within 12% of the measured one in two of them, but three times too small in YFe₂, and in 29 crystals whose d ln m/d ln V was 1 or more, another meta-GGA found no magnetic order in half, and typically differed by a factor of two in the rest."}, "notes": ["The values leave out spin–orbit coupling."], "caution": "The crystal's structure or ground state is in some doubt; see the notes after the results.", "values": {"log_moment_slope_with_log_volume": 3.12, "hydrostatic_bulk_modulus_GPa": 61.9}, "structure": {"cell": {"a": 4.443, "c": 16.944}, "sites": [["Y", "4c", 0, 0.5, 0], ["Y", "4e", 0, 0, 0.1787], ["Sb", "4e", 0, 0, 0.3622]], "relaxed_in": "r²SCAN+rVV10", "starting_structure": "a calculated one from the Open Quantum Materials Database"}, "ground_state": {"method": "r²SCAN+rVV10", "program": "dft", "energy_above_hull_meV_per_atom": 30, "magnetic_order": "ferromagnetic"}, "notes_on_the_results": {"notes": ["With 2% less and more volume (steps of 0.02 in ln V), and the shape and atoms relaxed, in the same magnetic order, the pressure changes by +1.28 and −1.20 GPa, which is a bulk modulus of 61.9 GPa. Each 1% of volume changes a by 0.40% and c by 0.21%.", "The integral of the spin density's size, which is 0.36 μB per atom, changes by −6.54% when squeezed and by +5.94% when stretched, so d ln m/d ln V is 3.12. The net moment changes by −0.067 and +0.061 μB per formula unit.", "The remaining notes are on the crystal's structure and ground state.", "Another structure of this formula, one built by analogy with a form of Sc₂Sb, in space group P4/nmm, lies 24 meV per atom below the crystal.", "DFT often gives a metal weak moments that the real one lacks, so this one's may not be real."]}, "run_times": {"this_property": ["r²SCAN+rVV10 relaxation in a fixed cell, 5 runs (6 atoms, 512 k-points, spin-polarised): from 8 s (2 steps) to 22 s (3 steps) on 16 vCPUs, summing to 86 s."]}}